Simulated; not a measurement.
{"formula": "AgMgVO4", "space_group": "Pnma", "property": "quasiparticle band gap", "method": {"name": "G₀W₀ from r²SCAN with the DFT code's correction for the incomplete basis, without phonons or spin–orbit coupling, but for the values that name the coupling", "program": "The DFT code, with the basis correction from", "known_error": "In our tests on 28 compounds of Ti, V or Cr, G₀W₀ from r²SCAN with the basis correction and the self-energy's diagonal alone missed 9 measured band gaps by 0.3 eV on average (by 6% in the median) and by 0.9 at worst, and was too wide in 7 and too narrow in 2. It lay from 0.27 eV below to 2.61 eV above the 19 measured optical gaps, which excitons can lower, and differed from them by 32% in the median. Spin–orbit coupling was included in 24 of those tests."}, "notes": ["For the gap with spin–orbit coupling, each band edge is moved as the coupling moves it in r²SCAN.", "Excitons absorb light below this gap: by some tens of meV in a covalent semiconductor, by up to several tenths of an eV in an oxide, and by 1 to 4 eV where molecular ions or separate groups, such as NO₂⁻ or VO₄³⁻, hold them.", "Coordinates of k are in the reciprocal axes of the conventional cell."], "values": {"band_gap_eV": 4.34, "gap_type": "indirect", "valence_top_at": "near k = (0, 0.44, 0.33)", "conduction_bottom_at": "Γ", "least_direct_gap_eV": 4.4, "least_direct_gap_at": "Γ", "numerical_error_eV": 0.25, "quasiparticle_weight_at_valence_top": 0.75, "quasiparticle_weight_at_conduction_bottom": 0.76, "gap_between_the_same_states_in_r²SCAN_eV": 2.64, "gap_between_the_same_states_with_bare_exchange_eV": 13.7, "band_gap_with_spin_orbit_eV": 4.29, "least_direct_gap_with_spin_orbit_eV": 4.37}, "structure": {"cell": {"a": 9.408, "b": 6.705, "c": 5.315}, "sites": [["Ag", "4c", 0.1507, 0.25, 0.4973], ["Mg", "4a", 0, 0, 0], ["V", "4c", 0.3218, 0.25, 0.023], ["O", "4c", 0.1348, 0.25, 0.0584], ["O", "4c", 0.3841, 0.25, 0.7141], ["O", "8d", 0.1144, 0.5516, 0.6833]], "relaxed_in": "r²SCAN", "starting_structure": "a calculated one from the Materials Project"}, "ground_state": {"method": "r²SCAN", "program": "dft", "energy_above_hull_meV_per_atom": 11, "band_gap_eV": 2.64, "magnetic_order": "none"}, "notes_on_the_results": {"notes": ["On 18 k-points, with the screening and the empty bands cut off at 100 eV, G₀W₀'s gap is an unconverged 4.11 eV between the final edge states. Extrapolating the mesh, from 8 and 18 points, changes that by −0.01 eV. The DFT code's own correction for the incomplete basis, taken from two further runs on that finer mesh, one without it and one with it and with the program's own choice of bands and screening cutoff, changes it by +0.24 eV. An edge lies between the mesh's points, where the correction is interpolated. The numerical error is about ±0.25 eV, mostly from the basis. The basis's share of that error isn't measured for this crystal, but is taken as 40% of the correction, and at least 0.25 eV.", "The compact d levels of Ag and V converge very slowly with the basis in GW, so where they form a band edge, the gap rests on the DFT code's correction for that basis, and may be off by a few tenths of an eV. Its accuracy isn't established for V, where the error may be larger.", "As is usual, this G₀W₀ takes only the self-energy's diagonal, and linearises the quasiparticle equation. The weights Z are from the runs without the basis correction.", "The DFT code gives the quasiparticle levels and their correction for the basis, and our own scripts extrapolate them in k-points and interpolate them onto a denser mesh of k-points."]}, "run_times": {"this_property": ["G₀W₀@r²SCAN quasiparticle energies with their ground state (28 atoms, 8 k-points, 893 bands, 100 eV screening cutoff): 62 s on 4 vCPUs (AMD EPYC).", "G₀W₀@r²SCAN quasiparticle energies with their ground state (28 atoms, 18 k-points, 893 bands, 100 eV screening cutoff): 50 s on 16 vCPUs (AMD EPYC).", "r²SCAN single point with band energies, 2 runs (28 atoms, 36 k-points): 12 s (bands at 1 k-point) and 16 s (bands at 7 k-points) on 4 vCPUs (AMD EPYC).", "G₀W₀@r²SCAN quasiparticle energies without the basis correction, with their ground state (28 atoms, 18 k-points, 893 bands, 100 eV screening cutoff): 2.1 min on 4 vCPUs (Intel Xeon).", "G₀W₀@r²SCAN quasiparticle energies with the basis correction, with their ground state (28 atoms, 18 k-points, 625 bands, 101 eV screening cutoff): 2.3 min on 4 vCPUs (Intel Xeon).", "r²SCAN+SOC single point with band energies (28 atoms, 36 k-points, with a search for the band edges over many further k-points): 28 s on 16 vCPUs (AMD EPYC).", "Together these used 44 vCPU-minutes."]}}